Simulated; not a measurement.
{"property": "formation energy and charge levels of a defect in a 2D semiconductor or insulator", "host": "monolayer WSe₂ (2H)", "formula": "WSe2", "defect": "Pt on a site of W", "symbol": "Pt_W", "series": ["Atoms on a site of W, in monolayer WSe₂, with what is put in changing", "Monolayers with Pt on the site of a cation, with the host changing"], "method": "Plane-wave PAW DFT in our DFT code, on a free-standing monolayer that repeats only in its plane, with no symmetry and no vibrations. r²SCAN+rVV10 made 81 rough relaxations in a cell of 48 sites at one k-point, from different sites, remade bonds, random moves and net spins, and from the lowest neutral shapes among 120 relaxations in the learned potential PET-MAD and in another. r²SCAN+rVV10 relaxed the lowest few at each charge in the main cell of 108 sites at Γ, and HSE06, which has no dispersion here, relaxed the lowest few of those, and each charge's shape at the next. r²SCAN+rVV10 also tried HSE06's lowest. rev-vdW-DF2 relaxed only r²SCAN+rVV10's lowest, or failing that HSE06's. Each of these three functionals has its own lattice, which is held. Forces were brought under 0.025 eV/Å. The charges from −2 to +2 were tried. The screened hybrid is a single point on HSE06's structure. It is r²SCAN with a share of exact exchange that follows the sheet's calculated screening, from 6% at short range to 100% at long range. Spin–orbit coupling is only in the values that name it, which are single points with any moment along the normal. Each listed charge's lowest state in the main cell was tested by our DFT code's search for lower electronic states. A charged cell is corrected to a lone defect by our own form of the dielectric-slab correction (after Komsa and others, Phys. Rev. X 4, 031044), with r²SCAN+rVV10's static polarisabilities and the far atoms' potentials.", "lab_check_and_known_error": "This kind missed its lab check for levels, sites and ionisation energies, and passed it for the type of doping. The levels were measured by tunnelling in Mo and W dichalcogenides on substrates, while these sheets are free, and are themselves uncertain by 0.1 to 0.35 eV. With spin–orbit shifts added, HSE06's one-electron levels missed 21 measured depths by 0.30 eV on average (14% of the gap, against a mark of 10%), mostly by being shallower, and ordered 87% of clearly different pairs rightly. Its charge transition levels missed 12 by 0.29 eV (15%), the screened hybrid's by 0.27 (14%), and both ordered only 55% rightly. HSE06 had the measured type of doping in 24 of 26 cases, and the site, shape or spin in 10 of 14, some of them measured on thicker crystals, and two hosts' ionisation energies missed by 3% on average. Before doubtful measurements were set aside those were 25 of 29, 10 of 15 and, for three hosts, 6%. No formation energy was checked against a measurement. In r²SCAN+rVV10, and mostly in Mo and W dichalcogenides, a cell about twice as large moved formation energies and levels by 0.02 eV on average (under 1% of the mean energy or gap), though a shallow carrier's can move by 0.2. In that functional VASP repeated 49 formation energies to 0.02 eV on average (0.7% of their mean size), and 99 levels to under 0.01 eV (0.3% of the gap). In 59 cases from across this kind, a search with three times the starts found an HSE06 state that was over 0.1 eV lower (4% of a typical gap) at 10 of 195 charges, by up to 0.85 eV, though at none in a Mo or W dichalcogenide.", "definitions": "A defect counts as named while its guests stay near their sites and no other atom leaves its own by most of a bond. Other defects of the same atoms, such as swaps, weren't searched in full. Charge transition levels are thermodynamic, between the lowest shapes and spins found at each charge, and include the weakly screened energy of charging a sheet in vacuum. Of the band gaps, only the screened hybrid's and G₀W₀'s have that energy too, so a level just beyond another method's edge (a negative depth) can be inside a free sheet's gap. The screened hybrid's depths can be a few tenths of an eV too large, as its gap is mostly wider than G₀W₀'s and lacks spin–orbit coupling. A substrate or a dielectric would narrow the gap, and make donors and acceptors shallower. A carrier spreads over the cell if its mean weight on the outer half of the atoms is over 60% of that on all. A charge that is only such a carrier isn't counted, and a method that doesn't hold a charge has no value for its levels. A defect that is positive at mid-gap acts as a donor, and one that is negative as an acceptor, while a neutral one may still be a deep trap. There two charges are given where a level lies within 0.1 eV, and a neutral defect's spread carrier counts as given up. The screening length is 2π times the in-plane polarisability. One-electron levels are Kohn–Sham eigenvalues above that method's valence band, aligned by the far atoms with no charge correction. They're among the ten bands on either side of the last filled one, less those that spread over the cell. Without spin or spin–orbit coupling each holds two electrons. HSE06's solid reservoirs have r²SCAN+rVV10's cells, which are scaled to its own minimum unless they hold layers, chains or molecules. In a limit that is rich in one of the host's elements, the monolayer sets the other's, and no further compound is considered. A method in which the monolayer is unstable against its elements has no such limits. Heights count from the bent sheet, and nearest atoms are in Å from the defect's middle, with z along the normal. Moments are Hirshfeld's. A small v is a vacancy.", "notes": ["HSE06 suits metals poorly, so its formation energies that rest on metallic Pt are less sure, though the levels don't rest on that. In HSE06, r²SCAN+rVV10 and rev-vdW-DF2 that metal has a cohesion of about 4.9, 6.1 and 5.9 eV an atom.", "Pt_W(0) has another spin within 0.05 eV in HSE06, so its spin is undecided.", "Pt_W(0) has opposed moments in HSE06, which favours them, so it may be a broken-symmetry stand-in for the true spin state. Its largest moment is 0.4 μB there, and 0.3 in r²SCAN+rVV10.", "In HSE06 the level to the charge +2 lies well inside the valence band, and isn't listed.", "In the screened hybrid the charge -2 is stable over less than 0.15 eV, which is within the method's error."], "host_values": {"lattice_constants_Å": {"HSE06": [3.287], "r²SCAN+rVV10": [3.299], "rev-vdW-DF2": [3.304]}, "bonds_in_HSE06_Å": {"W–Se": [2.52]}, "band_gap_eV": {"HSE06": 2.08, "screened hybrid": 2.58, "r²SCAN+rVV10": 1.7, "rev-vdW-DF2": 1.6, "r²SCAN+rVV10 with spin–orbit coupling": 1.41, "G₀W₀ from r²SCAN, on HSE06's structure": 2.35}, "valence_band_from_the_vacuum_eV": {"HSE06": -5.47, "screened hybrid": -5.77, "r²SCAN+rVV10": -5.34, "rev-vdW-DF2": -5.31, "r²SCAN+rVV10 with spin–orbit coupling": -5.09}, "static_screening_length_in_r²SCAN+rVV10_Å": 44.1, "formation_energy_eV_per_formula_unit": {"HSE06": -1.94, "r²SCAN+rVV10": -1.62, "rev-vdW-DF2": -1.48}}, "formation_energy_when_neutral_eV": {"from fcc Pt and bcc W": {"HSE06": 3.58, "r²SCAN+rVV10": 3.53, "rev-vdW-DF2": 3.46}, "on the two limits": "They are lower bounds, since a guest's own compounds with the host's elements may form first, which can raise them by several eV.", "W-rich, with Pt from fcc Pt": {"HSE06": 3.58, "r²SCAN+rVV10": 3.53, "rev-vdW-DF2": 3.46}, "Se-rich, with Pt from fcc Pt": {"HSE06": 1.64, "r²SCAN+rVV10": 1.91, "rev-vdW-DF2": 1.98}}, "charge_with_the_Fermi_level_at_mid_gap": {"HSE06": "0", "screened hybrid": "0", "r²SCAN+rVV10": "0", "rev-vdW-DF2": "0"}, "charges_stable_within_the_gap": {"HSE06": [1, 0, -1], "screened hybrid": [1, 0, -1, -2]}, "charge_transition_levels": [{"transition": "(+1/0)", "from_the_vacuum_eV": {"HSE06": -5.14, "screened hybrid": -5.17, "r²SCAN+rVV10": -5.18, "rev-vdW-DF2": -5.21, "r²SCAN+rVV10 with spin–orbit coupling": -5.16}, "above_the_valence_band_eV": {"HSE06": 0.33, "screened hybrid": 0.6, "r²SCAN+rVV10": 0.17, "rev-vdW-DF2": 0.11, "r²SCAN+rVV10 with spin–orbit coupling": -0.07}, "below_the_conduction_band_eV": {"HSE06": 1.75, "screened hybrid": 1.98, "r²SCAN+rVV10": 1.53, "rev-vdW-DF2": 1.49, "r²SCAN+rVV10 with spin–orbit coupling": 1.48}}, {"transition": "(0/-1)", "from_the_vacuum_eV": {"HSE06": -4.11, "screened hybrid": -4.12, "r²SCAN+rVV10": -4.16, "rev-vdW-DF2": -4.23, "r²SCAN+rVV10 with spin–orbit coupling": -4.15}, "above_the_valence_band_eV": {"HSE06": 1.37, "screened hybrid": 1.64, "r²SCAN+rVV10": 1.19, "rev-vdW-DF2": 1.09, "r²SCAN+rVV10 with spin–orbit coupling": 0.94}, "below_the_conduction_band_eV": {"HSE06": 0.71, "screened hybrid": 0.93, "r²SCAN+rVV10": 0.52, "rev-vdW-DF2": 0.51, "r²SCAN+rVV10 with spin–orbit coupling": 0.47}}, {"transition": "(-1/-2)", "from_the_vacuum_eV": {"HSE06": -3.23, "screened hybrid": -3.25, "r²SCAN+rVV10": -3.27, "rev-vdW-DF2": -3.34, "r²SCAN+rVV10 with spin–orbit coupling": -3.27}, "above_the_valence_band_eV": {"HSE06": 2.24, "screened hybrid": 2.52, "r²SCAN+rVV10": 2.07, "rev-vdW-DF2": 1.98, "r²SCAN+rVV10 with spin–orbit coupling": 1.82}, "below_the_conduction_band_eV": {"HSE06": -0.17, "screened hybrid": 0.06, "r²SCAN+rVV10": -0.37, "rev-vdW-DF2": -0.38, "r²SCAN+rVV10 with spin–orbit coupling": -0.41}}], "agreement_of_the_methods": "HSE06, r²SCAN+rVV10 and rev-vdW-DF2 agree on the sign of the formation energy from the elements, and span 0.12 eV, or 3% of the largest. HSE06, screened hybrid, r²SCAN+rVV10 and rev-vdW-DF2 agree on its charge at mid-gap. From the vacuum, the 4 functionals' (+1/0) levels span 0.07 eV, or 3% of HSE06's gap. From the vacuum, the 4 functionals' (0/-1) levels span 0.12 eV, or 6% of HSE06's gap. From the vacuum, the 4 functionals' (-1/-2) levels span 0.11 eV, or 5% of HSE06's gap.", "states": [{"charge": 1, "method": "HSE06", "net_spin_μB": 1, "structure": "One Pt lies 0.26 Å along the normal and 0.56 Å sideways from a site of W, with 5 Se at 2.42, 2.44, 2.46 (×2) and 2.61 Å and 4 W at 2.88, 2.95, 3.29 and 3.57 Å. From it, that site's other neighbours are 1 Se at 3.46 Å.", "largest_moments_μB": ["W 0.38", "W 0.36"], "Bader_charges_e": ["Pt -0.12"], "one_electron_levels_in_the_gap_eV": {"HSE06": ["0.03: up, filled, 74% on Se, 20% on W, 6% on Pt", "0.14: up, filled, 64% on W, 33% on Se", "1.05: up, empty, 58% on W, 35% on Se, 7% on Pt", "1.42: up, empty, 49% on W, 38% on Se, 13% on Pt", "1.94: up, empty, 61% on W, 31% on Se, 8% on Pt", "2.02: up, empty, 52% on Se, 29% on W, 19% on Pt", "0.03: down, filled, 75% on Se, 19% on W, 5% on Pt", "1.00: down, empty, 59% on W, 35% on Se, 6% on Pt", "1.26: down, empty, 62% on W, 32% on Se, 5% on Pt", "1.49: down, empty, 48% on W, 38% on Se, 14% on Pt", "2.03: down, empty, 52% on Se, 28% on W, 20% on Pt"], "r²SCAN+rVV10 with spin–orbit coupling": ["0.38: empty", "0.43: empty", "0.62: empty", "0.83: empty", "0.89: empty", "1.29: empty", "1.35 (×2): empty"]}, "charge_correction_eV": 0.73, "nearest_atoms": ["Pt 0.00 0.00 0.28", "Se -0.16 2.36 1.39", "Se -1.71 -0.32 -1.47", "Se 1.76 -0.54 1.85", "Se -1.89 -0.42 1.77", "Se 1.59 -0.46 -1.53", "Se -0.15 2.69 -1.89", "W 1.63 -2.37 0.12", "W -1.81 -2.32 0.10", "W 3.24 0.48 0.05", "W 1.47 3.47 -0.15", "W -1.81 3.49 -0.14", "W -3.51 0.58 0.03", "Se -0.11 -3.28 1.74", "Se -0.10 -3.23 -1.55"], "next_states_found": [{"higher_by_eV": {"HSE06": 0.14}, "net_spin_μB": 3, "structure": "One Pt lies 0.52 Å sideways from a site of W, with 6 Se at 2.46 (×4), 2.81 and 2.92 Å and 4 W at 2.92 (×2) and 3.47 (×2) Å."}, {"higher_by_eV": {"HSE06": 0.18}, "net_spin_μB": 1, "structure": "One Pt lies 0.12 Å along the normal and 0.54 Å sideways from a site of W, with 5 Se at 2.45 (×2), 2.46 (×2) and 2.66 Å and 4 W at 2.92 (×2) and 3.48 (×2) Å. From it, that site's other neighbours are 1 Se at 3.09 Å. Its moments are opposed (a broken-symmetry state), so this isn't a true gap between multiplets."}]}, {"charge": 0, "method": "HSE06", "net_spin_μB": 0, "structure": "One Pt lies 0.25 Å along the normal and 0.64 Å sideways from a site of W, with 5 Se at 2.43 (×2), 2.45 (×2) and 2.63 Å and 4 W at 2.85 (×2) and 3.49 (×2) Å. From it, that site's other neighbours are 1 Se at 3.49 Å.", "largest_moments_μB": ["W -0.38", "W 0.38", "W 0.32", "W -0.32"], "Bader_charges_e": ["Pt -0.09"], "one_electron_levels_in_the_gap_eV": {"HSE06": ["0.19: up, filled, 79% on Se, 16% on W, 5% on Pt", "0.34: up, filled, 60% on W, 36% on Se", "1.35: up, empty, 63% on W, 33% on Se", "1.63: up, empty, 50% on W, 38% on Se, 12% on Pt", "0.19: down, filled, 79% on Se, 16% on W, 5% on Pt", "0.34: down, filled, 60% on W, 36% on Se", "1.35: down, empty, 63% on W, 33% on Se", "1.63: down, empty, 50% on W, 38% on Se, 12% on Pt"], "r²SCAN+rVV10 with spin–orbit coupling": ["0.17 (×2): filled", "0.71 (×2): empty", "1.03 (×2): empty"]}, "nearest_atoms": ["Pt 0.00 0.00 -0.28", "Se 0.00 2.39 -1.37", "Se 1.67 -0.28 1.48", "Se -1.67 -0.28 1.48", "Se 1.85 -0.37 -1.81", "Se -1.85 -0.38 -1.81", "Se 0.00 2.74 1.87", "W -1.74 -2.25 -0.11", "W 1.74 -2.25 -0.11", "W -1.66 3.55 0.14", "W 1.66 3.55 0.14", "W 3.42 0.65 -0.05", "W -3.42 0.65 -0.05", "Se 0.00 -3.18 -1.74", "Se 0.00 -3.12 1.54"], "next_states_found": [{"higher_by_eV": {"HSE06": 0.02}, "net_spin_μB": 2, "structure": "One Pt lies 0.26 Å along the normal and 0.62 Å sideways from a site of W, with 5 Se at 2.43 (×2), 2.45 (×2) and 2.63 Å and 4 W at 2.86 (×2) and 3.50 (×2) Å. From it, that site's other neighbours are 1 Se at 3.48 Å."}, {"higher_by_eV": {"HSE06": 0.13}, "net_spin_μB": 0, "structure": "One Pt lies 0.25 Å along the normal and 0.62 Å sideways from a site of W, with 5 Se at 2.44 (×2), 2.45 (×2) and 2.62 Å and 3 W at 2.83, 2.92 and 3.26 Å. From it, that site's other neighbours are 1 Se at 3.46 Å."}]}, {"charge": -1, "method": "HSE06", "net_spin_μB": 1, "structure": "One Pt lies 0.26 Å along the normal and 0.68 Å sideways from a site of W, with 5 Se at 2.43 (×4) and 2.63 Å and 3 W at 2.81, 2.83 and 3.48 Å. From it, that site's other neighbours are 1 Se at 3.48 Å.", "largest_moments_μB": ["W 0.45", "W 0.20", "W 0.14", "W -0.10", "Se 0.05", "Pt 0.05"], "Bader_charges_e": ["Pt -0.08"], "one_electron_levels_in_the_gap_eV": {"HSE06": ["0.30: up, filled, 80% on Se, 16% on W, 5% on Pt", "0.46: up, filled, 60% on W, 36% on Se", "0.74: up, filled, 61% on W, 34% on Se, 5% on Pt", "1.74: up, empty, 50% on W, 38% on Se, 11% on Pt", "0.38: down, filled, 80% on Se, 15% on W, 5% on Pt", "0.72: down, filled, 63% on W, 33% on Se", "1.50: down, empty, 63% on W, 32% on Se, 5% on Pt", "1.85: down, empty, 46% on W, 42% on Se, 12% on Pt"], "r²SCAN+rVV10 with spin–orbit coupling": ["0.10: filled", "0.18: filled", "0.28: filled", "0.50 (×2): filled", "0.86: empty", "1.15: empty", "1.21: empty"]}, "charge_correction_eV": 0.75, "nearest_atoms": ["Pt 0.00 0.00 0.29", "Se -2.04 -1.26 1.37", "Se 1.01 -1.37 -1.44", "Se 1.20 -1.49 1.79", "Se -0.61 1.78 1.83", "Se -0.60 1.56 -1.48", "Se -2.34 -1.43 -1.86", "W 1.06 2.60 0.12", "W 2.79 -0.45 0.11", "W -3.88 -0.42 -0.13", "W -2.19 -3.31 -0.12", "W 1.09 -3.40 0.04", "Se 2.74 1.53 1.74", "W -2.28 2.62 0.06", "Se 2.68 1.50 -1.53"], "next_states_found": [{"higher_by_eV": {"HSE06": 0.32}, "net_spin_μB": 3, "structure": "One Pt lies 0.21 Å along the normal and 0.68 Å sideways from a site of W, with 5 Se at 2.44 (×4) and 2.75 Å and 4 W at 2.83 (×2) and 3.50 (×2) Å. From it, that site's other neighbours are 1 Se at 3.50 Å."}]}, {"charge": -2, "method": "HSE06", "net_spin_μB": 0, "structure": "One Pt lies 0.27 Å along the normal and 0.70 Å sideways from a site of W, with 5 Se at 2.42 (×4) and 2.59 Å and 4 W at 2.81 (×2) and 3.57 (×2) Å. From it, that site's other neighbours are 1 Se at 3.48 Å.", "Bader_charges_e": ["Pt -0.08"], "one_electron_levels_in_the_gap_eV": {"HSE06": ["0.55: filled, 81% on Se, 14% on W", "0.72: filled, 63% on W, 34% on Se", "1.00: filled, 62% on W, 33% on Se, 5% on Pt", "1.97: empty, 46% on W, 43% on Se, 11% on Pt"], "r²SCAN+rVV10 with spin–orbit coupling": ["0.34 (×2): filled", "0.50 (×2): filled", "0.75 (×2): filled", "1.32 (×2): empty"]}, "charge_correction_eV": 3.0, "nearest_atoms": ["Pt 0.00 0.00 0.31", "Se -2.05 -1.18 1.35", "Se 0.98 -1.36 -1.43", "Se -0.68 1.53 -1.43", "Se 1.19 -1.48 1.82", "Se -0.69 1.78 1.82", "Se -2.36 -1.36 -1.85", "W 2.77 -0.44 0.13", "W 1.01 2.62 0.13", "W -3.94 -0.31 -0.11", "W -2.24 -3.26 -0.11", "Se 2.69 1.55 1.74", "W -2.39 2.63 0.05", "W 1.08 -3.39 0.05", "Se 2.63 1.52 -1.52"], "next_states_found": [{"higher_by_eV": {"HSE06": 0.25}, "net_spin_μB": 2, "structure": "One Pt lies 0.25 Å along the normal and 0.71 Å sideways from a site of W, with 5 Se at 2.42 (×4) and 2.66 Å and 3 W at 2.82 (×2) and 3.51 Å. From it, that site's other neighbours are 1 Se at 3.52 Å."}]}], "lowest_neutral_shapes_of_the_search": [{"method": "r²SCAN+rVV10, roughly, in the small cell", "above_the_lowest_eV": 0.0, "net_spin_μB": 2, "structure": "One Pt lies 0.27 Å along the normal and 0.61 Å sideways from a site of W, with 5 Se at 2.43 (×2), 2.46 (×2) and 2.61 Å and 4 W at 2.87 (×2) and 3.49 (×2) Å. From it, that site's other neighbours are 1 Se at 3.47 Å."}, {"method": "r²SCAN+rVV10, roughly, in the small cell", "above_the_lowest_eV": 0.54, "net_spin_μB": 4, "structure": "One Pt lies 0.50 Å sideways from a site of W, with 6 Se at 2.46 (×4) and 2.87 (×2) Å and 4 W at 2.96 (×2) and 3.45 (×2) Å."}, {"method": "r²SCAN+rVV10, roughly, in the small cell", "above_the_lowest_eV": 2.22, "net_spin_μB": 0, "structure": "One Se lies 0.22 Å beyond the sheet's outer plane of atoms, in a hollow, with 1 Pt at 2.35 Å and 2 Se at 2.39 and 2.41 Å. One Pt lies 0.42 Å along the normal and 0.68 Å sideways from a site of W, with 4 Se at 2.35, 2.40, 2.47 and 2.55 Å and 4 W at 2.71, 2.85, 3.20 and 3.56 Å. From it, that site's other neighbours are 2 Se at 3.51 and 3.61 Å. A site of Se is empty, and around it W–W is 2.90 Å, against 3.30 Å in the perfect sheet. Those two sites are 2.53 Å apart. Of the host's atoms, these have drawn together: W–W from 3.30 to 2.90 Å. The sheet bends by 0.2 Å across the cell."}], "run_times": ["r²SCAN+rVV10 single point in our DFT code (48 atoms): 18 s on 4 vCPUs (AMD EPYC).", "r²SCAN+rVV10 rough relaxations of the search, up to eight in turn, in our DFT code, 20 runs (48 atoms): 66 to 1,463 s each on 4 vCPUs (AMD EPYC, Intel Xeon).", "relaxations with a learned potential, and not DFT (48 atoms): 7 s on one shared H100.", "relaxations with the learned potential PET-MAD, and not DFT (48 atoms): 144 s on 16 vCPUs (AMD EPYC).", "r²SCAN+rVV10 single point in our DFT code, 7 runs (108 atoms): 47 to 225 s each on 16 vCPUs (AMD EPYC, Intel Xeon).", "r²SCAN+rVV10 relaxation in our DFT code, 13 runs (108 atoms): 69 to 391 s each on 16 vCPUs (AMD EPYC).", "HSE06 single point in our DFT code (108 atoms): 14 s on one H200.", "HSE06 relaxation in our DFT code, 20 runs (108 atoms): 12 to 35 s each on one H200.", "HSE06 search for a lower electronic state in our DFT code, 5 runs (108 atoms): 44 to 66 s each on one H200.", "HSE06 search for a lower electronic state in our DFT code (108 atoms): 883 s on 32 vCPUs (Intel Xeon).", "r²SCAN+rVV10 search for a lower electronic state in our DFT code, 6 runs (108 atoms): 404 to 1,527 s each on 16 vCPUs (AMD EPYC, Intel Xeon).", "screened hybrid single point in our DFT code (108 atoms): 36 s on one H200.", "screened hybrid single point with a search for a lower electronic state in our DFT code, 5 runs (108 atoms): 67 to 175 s each on one H200.", "rev-vdW-DF2 single point in our DFT code (108 atoms): 27 s on 16 vCPUs (AMD EPYC).", "rev-vdW-DF2 relaxation with a search for a lower electronic state in our DFT code, 5 runs (108 atoms): 72 to 410 s each on 16 vCPUs (AMD EPYC, Intel Xeon).", "r²SCAN+rVV10 spin–orbit single point in our DFT code (108 atoms): 15 s on one H200.", "r²SCAN+rVV10 spin–orbit single point with a search for a lower electronic state in our DFT code, 4 runs (108 atoms): 26 to 60 s each on one H200.", "r²SCAN+rVV10 spin–orbit single point with a search for a lower electronic state in our DFT code (108 atoms): 61 s on one H100."]}